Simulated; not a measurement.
{"formula": "Y5IrAu4", "space_group": "P4/mmm", "property": "orbital make-up of the electronic states", "method": {"name": "r²SCAN, with Löwdin's projections of the states", "program": "our DFT code", "known_error": "In our tests on 61 crystals, our DFT code and VASP agreed within 0.05 eV on a centre and 1 point on a share nine times in ten, but another choice of orbitals often changes a share by 10 to 60% of itself, and typically moves a centre by 0.1 eV, or by 0.3 for an early metal's d and 0.7 for a metal's p."}, "notes": ["Our DFT code projects the states on free atoms' orbitals, made orthogonal by Löwdin's method, and our own script averages over energy, so counts and shares are approximate.", "A shell's centre is the mean energy of the middle 80% of its filled states, over all its element's atoms, and its marks are the means around their 10% and 90% points. Its count includes its share of the bonds, so a formally empty shell has one too.", "Energies are from the Fermi level, and states are counted down to −12 eV, or −17 for Y 4d. A shell may have gaps between its marks, so its centre is a mean and needn't be a level. Weight in a distant band can pull a mark far out, and the centre too.", "Densities of states are of both spins, and are converged to about 5%, except beside narrow peaks and in dips. Those at the Fermi level are averaged over about 0.1 eV, so beside a steep edge they take in its tail.", "The rest of the states lies in shells that aren't named, such as most elements' outer s, or in no orbital, as between the atoms. Most metals' empty p shells aren't projected on, so their neighbours' counts and shares take in part of that weight.", "The d shell of Y is wide enough to take in part of the neighbours' states, so its weight in the filled states and at the Fermi level can be too high.", "These states are calculated without spin–orbit coupling, which would split Au 5d and Ir 5d."], "structure": {"cell": {"a": 3.533, "c": 17.939}, "sites": [["Y", "1a", 0, 0, 0], ["Y", "2g", 0, 0, 0.2039], ["Y", "2g", 0, 0, 0.4082], ["Ir", "1d", 0.5, 0.5, 0.5], ["Au", "2h", 0.5, 0.5, 0.1007], ["Au", "2h", 0.5, 0.5, 0.3044]], "relaxed_in": "r²SCAN", "starting_structure": "a calculated one from the Alexandria database"}, "values": {"filled_shells": {"Y 4d": {"electrons_per_atom": 2.1, "centre_eV": -2.67, "lower_mark_eV": -5.6, "upper_mark_eV": -0.3}, "Ir 5d": {"electrons_per_atom": 8.1, "centre_eV": -2.44, "lower_mark_eV": -3.5, "upper_mark_eV": -1.3}, "Au 5d": {"electrons_per_atom": 9.6, "centre_eV": -5.09, "lower_mark_eV": -5.7, "upper_mark_eV": -4.2}}, "states_at_the_fermi_level_per_eV_per_atom": 0.58, "mean_states_per_eV_per_atom_in_ranges_from_the_fermi_level": {"−1.5 to 0 eV": 0.5, "−0.3 to 0 eV": 0.61, "0 to 0.3 eV": 0.55, "0 to 1.5 eV": 0.75}, "shares_at_the_fermi_level_percent": {"Y 4d": 53, "Ir 5d": 11, "Au 5d": 6, "the rest": 31}, "states_at_the_fermi_level_per_eV_per_atom_of_its_element": {"Y 4d": 0.61, "Ir 5d": 0.61, "Au 5d": 0.082}}, "ground_state": {"method": "r²SCAN", "program": "our DFT code", "energy_above_hull_meV_per_atom": 35, "magnetic_order": "none"}, "notes_on_the_results": {"notes": ["Within 1.5 eV of the Fermi level the density of states, per eV and atom and averaged over about 0.1 eV, is highest (1.06) at +1.00 eV. It stays above half of that from −0.78 to +1.23 eV. Within 1.5 eV of the Fermi level it is lowest (0.29) at the lower end of that range."]}, "run_times": {"this_property": ["Our DFT code, r²SCAN single point with density of states (10 atoms, 300 k-points, 1,444-point k-mesh for the density of states): 20 s on 16 vCPUs (AMD EPYC)."]}}